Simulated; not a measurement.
{"formula": "C6H4BF3O2", "space_group": "P-1", "property": "electric field gradients and quadrupole couplings", "method": {"name": "r²SCAN+rVV10", "program": "dft", "known_error": "In our tests on 74 crystals, 83 quadrupole couplings of various elements lay typically 10% from the measured ones, and within 25% four times in five, though small ones can be far off."}, "notes": ["The gradients are for atoms at rest. Vzz is the tensor's principal value of largest size. A coupling is the size of eQVzz/h, for the isotope's tabulated quadrupole moment Q (Stone, IAEA, INDC(NDS)-0833, 2021). A site's number counts its element's sites in the structure's order.", "Our tests had no ²H. Where water or a CH₃, NH₃ or NH₄ group turns, a measured coupling is an average, and can be far smaller.", "The remaining notes are on the crystal's structure and ground state.", "In a crystal of molecules, the gap in r²SCAN+rVV10 was typically 35 to 45% narrower than by G₀W₀ in our tests."], "caution": "Some of these results are doubtful; see the notes after them.", "values": {"sites": {"C1": {"Vzz_1e21_V_per_m2": 4.06, "asymmetry": 0.94}, "C2": {"Vzz_1e21_V_per_m2": 3.95, "asymmetry": 1.0}, "C3": {"Vzz_1e21_V_per_m2": 2.03, "asymmetry": 0.39}, "C4": {"Vzz_1e21_V_per_m2": 2.4, "asymmetry": 0.81}, "C5": {"Vzz_1e21_V_per_m2": 4.36, "asymmetry": 0.49}, "C6": {"Vzz_1e21_V_per_m2": 3.09, "asymmetry": 0.13}, "H1": {"Vzz_1e21_V_per_m2": 2.86, "asymmetry": 0.07, "isotope": "2H", "quadrupole_coupling_size_MHz": 0.198, "highest_NQR_line_MHz": 0.152}, "H2": {"Vzz_1e21_V_per_m2": 3.58, "asymmetry": 0.08, "isotope": "2H", "quadrupole_coupling_size_MHz": 0.247, "highest_NQR_line_MHz": 0.19}, "H3": {"Vzz_1e21_V_per_m2": 2.83, "asymmetry": 0.05, "isotope": "2H", "quadrupole_coupling_size_MHz": 0.196, "highest_NQR_line_MHz": 0.149}, "H4": {"Vzz_1e21_V_per_m2": 3.2, "asymmetry": 0.11, "isotope": "2H", "quadrupole_coupling_size_MHz": 0.221, "highest_NQR_line_MHz": 0.172}, "B": {"Vzz_1e21_V_per_m2": 2.99, "asymmetry": 0.31, "Vzz_axis": "at 89° to its shortest bond (to O)", "isotope": "11B", "quadrupole_coupling_size_MHz": 2.94, "highest_NQR_line_MHz": 1.49}, "O1": {"Vzz_1e21_V_per_m2": 10.5, "asymmetry": 0.37, "isotope": "17O", "quadrupole_coupling_size_MHz": 6.5, "highest_NQR_line_MHz": 1.9}, "O2": {"Vzz_1e21_V_per_m2": 9.89, "asymmetry": 0.37, "isotope": "17O", "quadrupole_coupling_size_MHz": 6.12, "highest_NQR_line_MHz": 1.79}, "F1": {"Vzz_1e21_V_per_m2": 27.6, "asymmetry": 0.16}, "F2": {"Vzz_1e21_V_per_m2": 27.9, "asymmetry": 0.17}, "F3": {"Vzz_1e21_V_per_m2": 28.7, "asymmetry": 0.14}}}, "structure": {"cell": {"a": 4.294, "b": 4.957, "c": 15.086, "alpha": 95.73, "beta": 91.25, "gamma": 94.22}, "sites": [["C", "2i", 0.106, 0.4052, 0.2446], ["C", "2i", 0.1246, 0.6421, 0.3905], ["C", "2i", 0.0869, 0.1828, 0.6362], ["C", "2i", 0.1026, 0.4222, 0.7863], ["C", "2i", 0.2221, 0.4344, 0.3317], ["C", "2i", 0.1954, 0.2157, 0.7241], ["H", "2i", 0.1606, 0.0237, 0.5886], ["H", "2i", 0.2398, 0.8542, 0.9146], ["H", "2i", 0.3603, 0.0791, 0.7459], ["H", "2i", 0.4754, 0.2576, 0.9691], ["B", "2i", 0.2411, 0.4477, 0.8837], ["O", "2i", 0.2712, 0.6837, 0.9397], ["O", "2i", 0.3495, 0.22, 0.9133], ["F", "2i", 0.2135, 0.2055, 0.1891], ["F", "2i", 0.2471, 0.672, 0.4735], ["F", "2i", 0.4323, 0.2715, 0.3582]], "relaxed_in": "r²SCAN+rVV10", "starting_structure": "a measured one from the Crystallography Open Database"}, "ground_state": {"method": "r²SCAN+rVV10", "program": "dft", "energy_above_hull_meV_per_atom": 377, "magnetic_order": "none"}, "notes_on_the_results": {"notes": ["By Löwdin's projections, B's p orbital along the axis of Vzz holds 0.48 electrons, and the two across it 0.65 each on average. These counts move charge from anions to cations, so they compare only between sites with like neighbours, and to about 0.03 electron. In our tests an imbalance of under 0.2 electron followed the gradient poorly.", "Where the asymmetry is near 1, Vzz's sign and axis say little.", "The remaining notes are on the crystal's structure and ground state.", "Its volume ends 6% smaller than in the measured structure from which it began. The calculation leaves out thermal and zero-point expansion.", "Another structure of this formula, in space group P2_1/c, made of separate C₆H₄BO₂F₃ molecules whose atoms are bonded differently, lies 24 meV per atom below the crystal."]}, "run_times": {"this_property": ["r²SCAN+rVV10 single point with electric field gradients (32 atoms, 140 k-points): 15 s on 16 vCPUs (AMD EPYC).", "r²SCAN+rVV10 single point (32 atoms, 140 k-points): 21 s on 16 vCPUs (AMD EPYC).", "Together these used 9.6 vCPU-minutes."]}}